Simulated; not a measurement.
{"formula": "SrLuCuS3", "space_group": "Cmcm", "property": "point defect", "of": {"defect": "Lu vacancy"}, "method": {"name": "HSE06 supercell at one k-point, with the atoms held where r²SCAN left them after a search in PBEsol, and corrected for its size", "program": "VASP 6.6.1, with our DFT code for the band gap and the permittivities, and pydefect 0.10.1 for the correction"}, "notes": ["Charges from +1 to −3 were calculated, in a supercell of 60 atoms whose images lie 10.0 Å apart. There, at one mean-value k-point, away from Γ, VASP relaxed 25 defect structures with PBEsol, and then, with r²SCAN, the best at each charge that the defect held. A relaxation stops, often at its first step in the second functional, once it is predicted to gain under 4 meV more in the first or 8 meV in the second, and that gain is counted. One that runs out of steps may have up to 50 meV left. The size correction (after Kumagai and Oba) uses a static permittivity of 11.7 to 17.7 by axis.", "At a charge of −1 or above, the vacancy's holes can bond the anions around it in many ways. So further starting structures brought those anions together, or moved one towards the empty site. The most promising new structures, if any, were also relaxed in r²SCAN, and count where it finds them clearly lower. A still lower one isn't ruled out.", "Each charge's spin was chosen at a k-point that splits degenerate levels, and in PBEsol unless another came close there, so a higher one may be the true one. Only the nearest neighbours are listed, so longer bonds may be left out.", "The remaining notes are on the crystal's structure and ground state.", "r²SCAN puts Cu's and Ag's filled d levels too high, so such a compound's gap is typically 0.6 to 1.1 eV too narrow, and can close."], "caution": "Some of these results are doubtful; see the notes after them.", "values": {"host_band_gap_eV": 2.27, "stable_charges": null, "transition_levels": [{"charges": "+1/0", "above_valence_band_eV": null, "below_conduction_band_eV": null}, {"charges": "0/-1", "above_valence_band_eV": null, "below_conduction_band_eV": null}, {"charges": "-1/-3", "above_valence_band_eV": null, "below_conduction_band_eV": null}]}, "structure": {"cell": {"a": 3.889, "b": 12.977, "c": 10.01}, "sites": [["Sr", "4c", 0, 0.2518, 0.25], ["Lu", "4a", 0, 0, 0], ["Cu", "4c", 0, 0.5283, 0.25], ["S", "4c", 0, 0.9256, 0.25], ["S", "8f", 0, 0.3653, 0.5648]], "relaxed_in": "r²SCAN", "starting_structure": "a measured one from the Crystallography Open Database"}, "ground_state": {"method": "r²SCAN", "program": "our DFT code", "energy_above_hull_meV_per_atom": 0, "magnetic_order": "none"}, "notes_on_the_results": {"notes": ["VASP then ran HSE06 on four of the defect's structures and on the perfect cell, with the atoms held. Those are the states that were stable in r²SCAN or might become so, and the hybrid hasn't tested any other charge. The valence-band top is the perfect cell's highest level, moved by r²SCAN's step from its k-point to the true top, and the gap of 2.3 eV is HSE06's by our DFT code.", "The study in r²SCAN has these doubts. A separate search, for the crystal's doping limits, found this defect lower, with a formation energy at the valence-band top of 3.25 eV at a charge of −2. So which charges are stable isn't settled, nor is any level or energy that this undercuts. With the Fermi level at the conduction-band bottom, Sr on Lu's site and a distant vacancy of Sr together cost 0.5 eV less, so there this vacancy may turn into such a pair. Whether a charge more positive than −2 is stable isn't known, since that turns on an energy that this method can't give. The hybrid ran only on its structures, so a level beside a charge of 0, −1, −2 and −3 isn't settled here either.", "As the Fermi level rises through the gap, the defect's charge seems to go from +1 to 0, then −1, then −3. (+1/0) isn't settled, and came out 0.10 eV above the valence-band top and 2.17 eV below the conduction-band bottom. (0/−1) isn't settled, and came out 0.33 eV above the valence-band top and 1.94 eV below the conduction-band bottom. (−1/−3) isn't settled: at a charge of −2, the search for a trapped hole found only one that has at most a quarter of its orbital on any one atom, and whose depth this method can't give. Whatever that state's energy, the charges −1 and −3 cross 0.55 eV above the valence-band top and 1.72 eV below the conduction-band bottom. The charge of −1 may not be stable at all, since the state at a charge of −2 may lie lower.", "Counting from the valence-band top, the study from r²SCAN's energies, in the same gap, has (+1/0) at 0.31 eV; (0/−1) at 0.43 eV; (−1/−3) unsettled at 0.67 eV. Not all of that study's levels are settled.", "At a charge of −3, its 6 nearest S (at first 2.69 Å away) move by up to 0.2 Å outwards, and its 4 nearest Cu (at first 3.19 Å away) move about 0.05 Å inwards. At a charge of −1, with two unpaired electrons and 59% of the atoms' spin on four Cu and three S, its 6 nearest S (at first 2.69 Å away) move by up to 0.2 Å outwards, and its 4 nearest Cu (at first 3.19 Å away) move about 0.1 Å inwards. At a charge of 0, with one unpaired electron and 57% of the atoms' spin on two Cu and two S, its 6 nearest S (at first 2.69 Å away) move by up to 0.2 Å outwards and 0.7 Å inwards, and its 4 nearest Cu (at first 3.19 Å away) move about 0.1 Å inwards, and two S have formed a bond of 2.15 Å. At a charge of +1, one S atom nearby moves 1.9 Å towards the site, and then has 1 S at 2.09 Å and 2 Cu at 2.32 to 2.45 Å.", "The remaining notes are on the crystal's structure and ground state.", "An estimate puts this formula's other structure higher. It rests on a stored DFT result in our DFT code's r²SCAN+rVV10, shifted by a fit to the scale of our DFT code's r²SCAN. Only the shift depends on a structure that a learned potential relaxed."], "on_the_method": {"known_error": "This sort of defect wasn't checked systematically, but donors' levels deeper than 0.1 eV were 0.3 eV from measured ones on average, and anion vacancies' 0.5 eV."}}, "run_times": {"this_property": ["Our DFT code, r²SCAN single point (12 atoms, 48 k-points): 11 s on 4 vCPUs (Intel Xeon).", "Our DFT code, HSE06 single point (12 atoms, 48 k-points): 44 s on 16 vCPUs (AMD EPYC).", "Our DFT code, r²SCAN single point with band energies (12 atoms, 96 k-points, bands at 4 k-points): 18 s on 4 vCPUs (Intel Xeon).", "Our DFT code, r²SCAN DFPT Γ-point phonons, permittivity and Born charges with their ground state (12 atoms, 81 k-points, further k-points of its own for the field's response): 51 s on 16 vCPUs (AMD EPYC).", "pydefect, finite-size charge corrections, 38 runs: 2 to 4 s each on 4 vCPUs, summing to 92 s.", "Its runs, timed or not, include those on the perfect crystal, and the semilocal search for the defect's structures."]}}